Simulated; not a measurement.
{"property": "capture of carriers at a defect's level", "host": "monoclinic HfO₂", "formula": "HfO2", "space_group": "P2_1/c", "defect": "Ti on a site of Hf next to an interstitial N", "symbol": "Ti_Hf–N_i", "level": "(+2/+1)", "series": ["Capture at the levels of Ti_Hf–N_i in monoclinic HfO₂", "Capture at the (+2/+1) level of Ti_Hf in monoclinic HfO₂, alone and with a neighbouring defect", "Capture at the (+2/+1) level of N_i in monoclinic HfO₂, alone and with a neighbouring defect"], "method": "Every value is calculated by DFT, and not measured, in our plane-wave PAW DFT code. Each is under its method's name: the screened hybrid HSE06; DD-r²SCAN, which is r²SCAN with a share of 1/ε∞ = 0.22 of unscreened exact exchange; the middle-range hybrid HISS; or plain r²SCAN, whose gap is too narrow. The cell has 144 sites, on r²SCAN's lattice, with one mean-value k-point and smooth cutoffs centred on 510 eV (HSE06 and HISS) and 540 eV (DD-r²SCAN and r²SCAN). Each charge's start came from a search of many sites, shapes and spins in r²SCAN and HSE06, on an earlier build. HSE06 relaxed those starts. To find two states that a downhill path joins, one charge's structure is then given the other charge and relaxed. Each method relaxed both states at those spins, and followed each along the line through the minima, with closed shells kept unpolarised. Lower electronic states were searched for at both minima's structures, and not at the other points. The points take a looser SCF tolerance than the default, which moved a test's energy by under 0.2 meV. Where the carrier leaves its orbital on the defect, the difference of the two curves is extended as a straight line. Levels have Kumagai and Oba's correction (Phys. Rev. B 89, 195205), and count from that method's own band edges. The ions beyond the cell are added, as a second vibration that a point charge displaces, to the relaxation energies, Huang–Rhys factors, light, barriers and cross-sections. Cross-sections follow Alkauskas, Yan and Van de Walle (Phys. Rev. B 90, 075202), on each method's anharmonic curves. All take HSE06's electron–phonon coupling with the bands within 26 meV of the edge, uncorrected for the cell's charge, and a point charge's Sommerfeld factor at HSE06's harmonic mean mass. That analysis is by our own code. There is no spin–orbit coupling, dispersion term, vibrational entropy or narrowing of the gap by vibrations.", "lab_check": {"result": "This kind missed most of the marks that were set before it was compared with measurements. Only its levels passed. The figures are HSE06's, mostly for Si, Ge and GaN, and no gate oxide or silicon nitride was checked.", "levels": "Passed in HSE06 and DD-r²SCAN, and missed in the other two. 55 of 57 were found, and missed by 0.13 eV on average (10% of the gap), and by up to 0.67. DD-r²SCAN's missed by 0.13, HISS's by 0.18 and r²SCAN's by 0.28. Differences within a host missed by 0.14 eV, which is 90% of their mean size, though those over 0.2 eV had the right sign in 93% of pairs. The only three in oxides (Ga₂O₃ and ZnO) were all about 0.4 eV too shallow (34 to 71% of their depth). HSE06's gaps of GaN and AlN are 8% too narrow, and the other hybrids' 5 to 16% too wide. Oxides' gaps may be further off.", "relaxation_energies": "Missed. 20 were too large by 0.17 eV on average (53% of the measured mean), as an offset and not a factor, and the other hybrids' were larger still. In GaN about 0.07 eV of that comes from how the measured ones are defined. Changes within a host were good to 28%, and those over 0.1 eV had the right sign in 96% of pairs. Ten phonon energies were 37% too low, largely as they leave out the ions beyond the cell.", "light": "Missed. All 16 energies were too low, by 0.45 eV on average (17%; DD-r²SCAN's missed by 12% and HISS's by 11%) and by up to 1.3 in ZnO, though changes over 0.2 eV within a host all had the right sign. Ten widths in GaN were within 11% on average, but their order was unreliable.", "cross_sections": "Missed badly. 30 of 44 got a value. The 16 that release under three times their relaxation energy were off by a median factor of 10, and by up to 10⁵. The other 14 were off by a median factor of about 6,000, and by up to 10¹⁰ or more, nearly all too low, as were all 7 at attractive centres.", "barriers": "Missed. The cross-sections' own had a value for only 11, which missed by 0.02 eV on average, or as much as their size. Of the 16 classical barriers on the curves, 8 were under 0.1 eV, and the rest were 0.12 to 2.3 eV. So a high barrier or a small cross-section here doesn't show that the real capture is slow."}, "known_error": "A random sample, of 69 levels of 25 defects, was repeated in HSE06 in a cell about twice as large, at one k-point. In gaps over 2 eV the levels moved by 0.3% of the gap on average, the relaxation energies by 1.5% of their mean and the barriers by 5% of theirs. In narrower gaps those were 1.3%, 7% and 27%, the last mostly in a few cases. Cross-sections typically moved under twofold, but at worst by over 10⁵ (in Ge). By the later, fuller set of those repeats, about one in nine distances between the minima, and one in seven Huang–Rhys factors, moved by 10% or more. Searching 26 crossings in all coordinates changed their barriers by about 20% of their mean, and lowered 5 by over 0.1 eV. In a small cell, VASP's HSE06 repeated 172 sums of the two relaxation energies to 0.3% of their mean in the wider gaps, and to 0.5% in the narrower. In one more it ended in another electronic state, and was 55% higher. A barrier that rests on an extended curve is rough. Searching 61 defects again, with three times the random moves, found a lower state at 7 of their 183 stable charges (4%).", "definitions": "Q is the mass-weighted distance along the straight line from the higher charge's minimum (x = 0) to the lower's (x = 1). A charge's relaxation energy is its energy at the other's structure above its own minimum. Its phonon energy is from the cell's curvature along Q about that minimum, and its Huang–Rhys factor counts the phonons in its relaxation. A barrier on the curves is the least classical energy at which the two states meet, with the carrier at its band's edge. Tunnelling or a crossing off the line can make a real activation energy far lower, and a repulsive centre's field adds to it. Marcus's is (released − λ)²/4λ, for the mean relaxation energy λ, where the two are within twofold. A capture is inverted if it releases more than the final charge's relaxation energy. Light's energies are vertical ones, between the level and that band's edge. They're given where they lie in the gap and both charges keep the carrier on the defect, and don't show that it glows. A width is at half height, for a Gaussian. It takes one vibration along the line for all those in the cell, and so is narrower than they would give wherever soft and stiff ones both take part. A cross-section is for direct capture by many phonons alone, into one final structure, and is the coefficient over √(3kT/m), with the density-of-states mass. It leaves out capture through excited or hydrogen-like states, other vibrations, Auger capture and light, so a real one can be far larger. The carrier is taken to be in its band, though many oxides trap holes by themselves. A host's atom between the sites, with an empty site beside it, has sometimes just swung aside by about 1 Å, with its bonds whole. A small v is a vacancy.", "notes_with_values_in_HSE06_unless_they_name_another_method": ["In this host HSE06 traps a hole with no defect, about 0.11 eV from its band's edge. So a defect binds one only by as much as its level is deeper than that.", "Some of these results are doubtful; see the notes after them."], "band_gap_eV": {"HSE06": 5.72, "DD-r²SCAN": 6.58, "HISS": 6.58, "r²SCAN": 4.59}, "level_above_valence_band_eV": {"HSE06": 1.91, "DD-r²SCAN": 2.4, "HISS": 2.54, "r²SCAN": 1.07}, "distance_between_the_minima_u½Å": {"HSE06": 3.39, "DD-r²SCAN": 3.38, "HISS": 3.42, "r²SCAN": 3.25}, "longest_move_of_an_atom_Å": {"HSE06": 0.51, "DD-r²SCAN": 0.51, "HISS": 0.52, "r²SCAN": 0.48}, "part_of_each_relaxation_energy_from_ions_beyond_the_cell_eV": 0.28, "states": [{"charge": 2, "net_spin_μB": 1, "structure_in_HSE06": "One Ti lies 0.37 Å from a 7-fold site of Hf, with 7 O at 1.88 to 2.22 Å and 1 N at 2.58 Å. One N lies between the sites, with 2 O at 1.34 to 1.35 Å, 3 Hf at 2.44 to 2.93 Å and 1 Ti at 2.58 Å. Those two atoms are 2.58 Å apart.", "relaxation_is_a_rough_one_from_an_extended_curve_in": "r²SCAN", "relaxation_energy_eV": {"HSE06": 1.8, "DD-r²SCAN": 1.92, "HISS": 2.05, "r²SCAN": 1.61}, "phonon_energy_meV": {"HSE06": 40, "DD-r²SCAN": 41, "HISS": 44, "r²SCAN": 37}, "Huang_Rhys_factor": {"HSE06": 41.0, "DD-r²SCAN": 43.0, "HISS": 44.0, "r²SCAN": 39.0}}, {"charge": 1, "net_spin_μB": 0, "structure_in_HSE06": "One Ti lies on a 7-fold site of Hf, with 1 N at 1.98 Å and 7 O at 2.03 to 2.16 Å. One N lies between the sites, with 2 O at 1.41 to 1.43 Å, 1 Ti at 1.98 Å and 2 Hf at 2.67 to 2.94 Å. Those two atoms are 1.98 Å apart.", "relaxation_energy_eV": {"HSE06": 2.3, "DD-r²SCAN": 2.35, "HISS": 2.42, "r²SCAN": 2.12}, "phonon_energy_meV": {"HSE06": 61, "DD-r²SCAN": 62, "HISS": 65, "r²SCAN": 58}, "Huang_Rhys_factor": {"HSE06": 36.0, "DD-r²SCAN": 37.0, "HISS": 37.0, "r²SCAN": 35.0}}], "electron_capture": {"reaction": "Ti_Hf–N_i(+2) + e⁻ → Ti_Hf–N_i(+1)", "centre": "attractive", "energy_released_eV": {"HSE06": 3.81, "DD-r²SCAN": 4.18, "HISS": 4.03, "r²SCAN": 3.51}, "barrier_on_the_curves_eV": {"HSE06": "not found, as the level stops moving", "DD-r²SCAN": "not found, as the level stops moving", "HISS": "not found, as the level stops moving", "r²SCAN": "not found, as the level stops moving"}, "Marcus's_barrier_eV": {"HSE06": 0.38, "DD-r²SCAN": 0.49, "HISS": 0.36, "r²SCAN": 0.36}, "emitted_light_eV": {"HSE06": 1.52, "DD-r²SCAN": 1.83, "HISS": 1.61, "r²SCAN": 1.39}, "its_width_at_0_K_eV": {"HSE06": 0.44, "DD-r²SCAN": 0.44, "HISS": 0.41, "r²SCAN": 0.47}, "absorbed_light_that_frees_the_carrier_eV": {"HSE06": 5.61, "DD-r²SCAN": 6.1, "HISS": 6.08}, "no_cross_section": "The curves give none."}, "hole_capture": {"reaction": "Ti_Hf–N_i(+1) + h⁺ → Ti_Hf–N_i(+2)", "centre": "repulsive", "energy_released_eV": {"HSE06": 1.91, "DD-r²SCAN": 2.4, "HISS": 2.54, "r²SCAN": 1.07}, "barrier_rests_on_an_extended_curve_in": "HSE06 and r²SCAN", "barrier_on_the_curves_eV": {"HSE06": 0.0, "DD-r²SCAN": 0.07, "HISS": 0.07, "r²SCAN": 0.07}, "Marcus's_barrier_eV": {"HSE06": 0.0, "DD-r²SCAN": 0.01, "HISS": 0.01, "r²SCAN": 0.08}, "emitted_light_eV": {"HSE06": 0.11, "DD-r²SCAN": 0.48, "HISS": 0.49}, "absorbed_light_that_frees_the_carrier_eV": {"HSE06": 4.2, "DD-r²SCAN": 4.75, "HISS": 4.97, "r²SCAN": 3.2}, "direct_multiphonon_cross_section_at_300_K_cm²": {"HSE06": 2.5e-17, "DD-r²SCAN": 5.9e-18, "HISS": 6.2e-18, "r²SCAN": 2.7e-18}, "its_range_among_the_hybrids_in_decades": 0.6, "in_HSE06": {"coupling_eV_per_u½Å": 0.021, "coupling_taken_at": "Ti_Hf–N_i(+2)", "Sommerfeld_factor_at_300_K": 0.0014, "coefficient_at_300_K_cm³_per_s": 1.6e-10, "cross_section_cm²": {"150 K": 3.6e-18, "450 K": 5.5e-17}, "its_activation_energy_near_300_K_eV": 0.06}}, "agreement_between_methods": {"the_level_lies": {"in the gap's lower half": "HSE06, DD-r²SCAN, HISS and r²SCAN"}, "the_electron's_capture_is": {"inverted": "HSE06, DD-r²SCAN, HISS and r²SCAN"}, "the_hole's_capture_is": {"inverted": "HSE06, DD-r²SCAN and HISS", "not inverted": "r²SCAN"}, "range_of_λ_among_the_hybrids_as_percent_of_its_mean": 9}, "atoms_in_HSE06": {"orbital_that_takes_the_carrier": "By Löwdin's projections at x = 0.4 and one k-point, which can make like atoms differ, it has 47% on N1 (mostly p), 18% on Ti1 (mostly d), 11% on O2 (mostly p) and 10% on O1 (mostly p), and 1% on the half of the atoms that is furthest from the defect.", "bonds_and_near_distances_that_change_most_Å_from_+2_to_+1": ["Ti1–N1 2.580 → 1.976", "Hf4–N1 3.222 → 2.943", "Hf1–N1 2.441 → 2.668", "Hf2–N1 2.892 → 3.097", "Hf3–N1 2.929 → 3.122", "O3–Ti1 1.879 → 2.029"], "columns": "atom | place at x = 0, in Å from the defect's middle | move to x = 1, in Å | moments at x = 0 and 1, in μB | Bader charges likewise", "nearest_atoms": ["Ti1 | 1.17 0.00 -0.55 | -0.17 -0.06 0.10 | 0.01 0.00 | 2.41 2.31", "N1 | -1.17 0.00 0.55 | 0.50 0.03 0.07 | 0.59 0.00 | 0.22 -0.06", "O1 | -0.82 -0.87 -0.41 | -0.08 0.06 -0.12 | 0.15 0.00 | -0.86 -0.93", "O2 | -0.52 1.16 0.32 | 0.02 0.20 -0.13 | 0.13 0.00 | -0.87 -0.91", "O3 | 2.44 1.11 -1.37 | -0.05 0.00 0.02 | 0.00 0.00 | -1.31 -1.37", "O4 | 1.88 -1.44 -1.60 | 0.00 -0.06 0.01 | 0.00 0.00 | -1.33 -1.37", "O5 | 0.16 0.65 -2.15 | -0.01 -0.03 -0.10 | 0.00 0.00 | -1.31 -1.33", "O6 | 1.51 -1.36 0.91 | 0.03 -0.08 0.03 | 0.00 0.00 | -1.35 -1.36", "O7 | 1.87 1.09 1.12 | 0.00 -0.03 0.06 | 0.00 0.00 | -1.37 -1.38", "Hf1 | -2.46 -0.39 2.58 | 0.03 0.01 0.00 | 0.00 0.00 | 2.78 2.78", "O8 | -3.23 1.14 1.24 | 0.06 -0.03 -0.03 | 0.01 0.00 | -1.39 -1.40", "O9 | -1.40 -2.06 2.00 | 0.02 0.03 -0.03 | 0.01 0.00 | -1.34 -1.35", "O10 | -0.79 0.75 2.96 | -0.02 0.06 0.04 | 0.01 0.00 | -1.34 -1.34", "O11 | -2.70 1.16 -1.38 | -0.03 0.01 -0.03 | 0.00 0.00 | -1.41 -1.40", "Hf2 | -2.14 -2.69 0.09 | 0.02 0.04 -0.02 | 0.01 0.00 | 2.77 2.77", "Hf3 | -2.20 2.69 0.01 | 0.00 -0.01 -0.02 | 0.01 0.00 | 2.76 2.76", "Hf4 | 0.42 2.22 2.25 | 0.00 0.01 -0.01 | 0.01 0.00 | 2.77 2.77"]}, "curves_in_HSE06": {"columns": "x | Q in u½Å | the cell's energy in eV above its own minimum, of Ti_Hf–N_i(+2) | of Ti_Hf–N_i(+1). Brackets mark a point that the curve leaves out, as one charge's electrons are changing their state there or before it, and a dash one that wasn't obtained.", "points": ["-0.88 | -2.98 | 2.598 | (4.042)", "-0.67 | -2.25 | 1.412 | (3.149)", "-0.46 | -1.56 | 0.625 | 2.608", "-0.29 | -0.98 | 0.222 | 2.358", "0.00 | 0.00 | 0.000 | 2.011", "0.20 | 0.68 | 0.073 | 1.630", "0.40 | 1.35 | 0.253 | 1.135", "0.60 | 2.03 | 0.526 | 0.608", "0.80 | 2.71 | 0.930 | 0.179", "1.00 | 3.39 | 1.515 | 0.000", "1.18 | 4.01 | (2.230) | 0.194", "1.32 | 4.46 | (2.745) | 0.623", "1.46 | 4.96 | – | 1.422", "1.61 | 5.45 | – | 2.619"]}, "host_crystal": {"primitive_cell_Å": ["5.1136 0.0000 -0.0068", "0.0000 5.1816 0.0000", "-0.8647 0.0000 5.2237"], "supercell_matrix": [[-1, 2, -1], [1, 2, 1], [2, -1, -1]], "nearest_image_Å": 12.4, "means_over_directions_in_r²SCAN": {"optical_permittivity": 4.55, "static_permittivity": 17.6, "mean_longitudinal_optical_phonon_meV": 83}, "masses_of_one_band_and_valley_in_HSE06": {"electron": {"density_of_states": 1.6, "harmonic_mean": 1.3}, "hole": {"density_of_states": 3.1, "harmonic_mean": 2.7}}}, "notes_on_the_results": {"notes_with_values_in_HSE06_unless_they_name_another_method": ["At the other charge's structure Ti_Hf–N_i(+1) has a lower electronic state than the one whose values are given: by 0.27 eV in HSE06 (net spin 0 μB), 0.44 eV in DD-r²SCAN (net spin 0 μB), 0.73 eV in HISS (net spin 0 μB) and 0.09 eV in r²SCAN (net spin 0 μB).", "In HSE06, DD-r²SCAN, HISS and r²SCAN the level stops moving along the line before it reaches the conduction band. An excited state, which an extended curve may follow, or other motions could still take it there, so this doesn't show that electrons are captured slowly."]}, "run_times": ["HSE06 relaxation and search for lower electronic states in our DFT code, 3 runs (145 atoms): 30 to 42 s each on one H100.", "HSE06 in our DFT code: both charges' relaxations, the points of both curves, and the searches for lower electronic states (145 atoms): 295 s on one H100.", "HSE06 relaxation of the perfect supercell, and band edges in the primitive cell, in our DFT code (144 atoms): 19 s on one H200.", "HSE06 electron–phonon couplings with the band edges in our DFT code (145 atoms): 145 s on one H100.", "DD-r²SCAN in our DFT code: both charges' relaxations, the points of both curves, and the searches for lower electronic states (145 atoms): 339 s on one H100.", "DD-r²SCAN relaxation of the perfect supercell, and band edges in the primitive cell, in our DFT code (144 atoms): 17 s on one H200.", "HISS in our DFT code: both charges' relaxations, the points of both curves, and the searches for lower electronic states (145 atoms): 314 s on one H100.", "HISS relaxation of the perfect supercell, and band edges in the primitive cell, in our DFT code (144 atoms): 49 s on one H200.", "r²SCAN in our DFT code: both charges' relaxations, the points of both curves, and the searches for lower electronic states (145 atoms): 1,340 s on 32 vCPUs (AMD EPYC 9755).", "r²SCAN relaxation of the perfect supercell, and band edges in the primitive cell, in our DFT code (144 atoms): 20 s on 32 vCPUs (AMD EPYC)."]}